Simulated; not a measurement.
{"formula": "Ge(SeO3)2", "space_group": "P2_1/c", "property": "electronic permittivity and Born charges", "method": {"name": "HSE06 perturbation theory, with the ions held, on the structure from r²SCAN", "program": "dft", "known_error": "In our tests of HSE06 on 19 crystals without moments, the electronic permittivity was typically 2% from the measured one, and at worst 35% too low."}, "notes": ["The indices and the reflectance, at normal incidence, hold well below the gap and above the vibrations, and the polarisability is by Clausius and Mossotti's relation. A single permittivity is a mean over directions, and the single index and the reflectance follow from the mean electronic permittivity. The principal indices are listed lowest first, and the birefringence is their spread.", "Tensors have x along a and y in the plane of a and b, and a Born tensor is that of the atom at its site's listed position, with a row for each direction of the field. An element's sites are numbered in the structure's order.", "The structure's stability wasn't tested in HSE06.", "The remaining notes are on the crystal's structure and ground state.", "The gap in r²SCAN is typically 20 to 30% too narrow, by our tests."], "values": {"electronic_permittivity": 3.2, "refractive_index": 1.79, "principal_refractive_indices": [1.739, 1.772, 1.855], "birefringence": 0.116, "reflectance_below_the_gap": 0.08, "electronic_polarisability_Å3_per_formula_unit": 12.9, "electronic_permittivity_tensor": [[3.44, 0, -0.03], [0, 3.02, 0], [-0.03, 0, 3.14]], "born_charges_e": [{"site": "Ge", "mean": 4.55, "tensor": [[5.18, -0.49, 0.7], [0, 4.05, 1.34], [-0.43, -0.68, 4.4]]}, {"site": "Se", "mean": 2.96, "tensor": [[3.34, 0.22, -0.28], [-0.1, 2.7, -1.06], [0.1, -1.19, 2.83]]}, {"site": "O1", "mean": -1.74, "tensor": [[-1.13, -0.21, -0.08], [-0.23, -2.33, -0.81], [-0.08, -1.29, -1.75]]}, {"site": "O2", "mean": -1.69, "tensor": [[-2.46, -0.18, -1.07], [-0.52, -1.21, -0.24], [-0.62, -0.24, -1.42]]}, {"site": "O3", "mean": -1.8, "tensor": [[-2.34, -0.29, 1.09], [-0.56, -1.19, 0.47], [0.81, 0.22, -1.86]]}]}, "structure": {"cell": {"a": 5.067, "b": 6.88, "c": 8.831, "beta": 124.12}, "sites": [["Ge", "2a", 0, 0, 0], ["Se", "4e", 0.3103, 0.1727, 0.7964], ["O", "4e", 0.1951, 0.0891, 0.242], ["O", "4e", 0.2883, 0.7127, 0.5873], ["O", "4e", 0.284, 0.1605, 0.9829]], "relaxed_in": "r²SCAN", "starting_structure": "a calculated one from the Materials Project"}, "ground_state": {"method": "r²SCAN", "program": "dft", "energy_above_hull_meV_per_atom": 0, "magnetic_order": "none"}, "notes_on_the_results": {"notes": ["The field's k-mesh was a little too coarse. So the response is corrected by two thirds of the change that r²SCAN shows from that mesh to a converged one, since HSE06's electronic permittivity changed by about that share in our tests. Uncorrected, its mean is 3.19."]}, "run_times": {"this_property": ["HSE06 single point (18 atoms, 12 k-points): 22 s on 16 vCPUs (AMD EPYC).", "HSE06 DFPT permittivity and Born charges with their ground state (18 atoms, 12 k-points): 4.6 min on 16 vCPUs (AMD EPYC).", "r²SCAN DFPT permittivity and Born charges with their ground state, 2 runs (18 atoms): 39 s (12 k-points) and 95 s (40 k-points) on 16 vCPUs (AMD EPYC).", "Together these used 1.9 vCPU-hours."]}}